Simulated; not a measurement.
{"formula": "C8H24Cl4N2Pb", "space_group": "Cmc2_1", "property": "band gap", "method": {"name": "HSE06, without phonons or spin–orbit coupling, but for the values that name the coupling", "program": "dft", "known_error": "In our tests on ten halides of Tl or Pb, HSE06 without spin–orbit coupling missed the measured gap by 0.3 eV on average, either way."}, "notes": ["HSE06's band edges were sought on its k-mesh, at points where the ground state's bands lie at or near their edges, and where its own levels pointed to a narrower gap. So a place that symmetry doesn't fix is usually taken from those bands, and is only rough.", "The change that spin–orbit coupling makes to the gap is from HSE06 made self-consistent with it.", "If this is a halide perovskite, its gap with the coupling is far too narrow: in our tests by 0.5 eV with germanium, and in static cubic cells by 1.1 to 2.1 with tin and 1.5 with lead.", "Coordinates of k are in the reciprocal axes of the conventional cell."], "values": {"band_gap_eV": 4.03, "gap_type": "indirect, but nearly direct", "valence_top_at": "zone-boundary point k = (1, 0, 0)", "conduction_bottom_at": "near k = (0.06, 0.07, 0.01)", "least_direct_gap_eV": 4.05, "least_direct_gap_at": "near k = (0.11, 0.03, 0)", "band_gap_with_spin_orbit_eV": 3.04, "least_direct_gap_with_spin_orbit_eV": 3.05}, "structure": {"cell": {"a": 27.25, "b": 7.938, "c": 7.722}, "sites": [["N", "8b", 0.0874, 0.1628, -0.0041], ["H", "8b", 0.0503, 0.1766, 0.0081], ["H", "8b", 0.0959, 0.1826, 0.8664], ["H", "8b", 0.0959, 0.0393, 0.0276], ["H", "8b", 0.1021, 0.259, 0.2428], ["H", "8b", 0.1011, 0.4108, 0.0745], ["H", "8b", 0.1789, 0.1349, 0.1116], ["H", "8b", 0.1786, 0.2958, 0.9549], ["H", "8b", 0.1867, 0.3482, 0.3462], ["H", "8b", 0.1844, 0.511, 0.1923], ["H", "8b", 0.228, 0.0553, 0.7779], ["H", "8b", 0.2378, 0.0958, 0.5557], ["H", "8b", 0.236, 0.2636, 0.7045], ["Pb", "4a", 0, 0.2629, 0.567], ["C", "8b", 0.1135, 0.2848, 0.1099], ["C", "8b", 0.1684, 0.2664, 0.0888], ["C", "8b", 0.1965, 0.3808, 0.2127], ["C", "8b", 0.2516, 0.3662, 0.1867], ["Cl", "4a", 0, 0.0475, 0.2637], ["Cl", "4a", 0, 0.4169, 0.8975], ["Cl", "8b", 0.1058, 0.2255, 0.5939]], "relaxed_in": "r²SCAN+rVV10", "starting_structure": "a measured one from the Crystallography Open Database"}, "ground_state": {"method": "r²SCAN+rVV10", "program": "dft", "energy_above_hull_meV_per_atom": 46, "band_gap_eV": 3.57, "band_gap_with_spin_orbit_eV": 2.59, "magnetic_order": "none"}, "notes_on_the_results": {"notes": ["At their nearest, the two edges' k-points lie 0.22 Å⁻¹ apart."]}, "run_times": {"this_property": ["HSE06 single point with band energies, 2 runs (78 atoms, 9 k-points): 65 s (bands at 4 k-points) and 68 s (bands at 5 k-points) on 32 vCPUs (AMD EPYC).", "HSE06+SOC single point with band energies (78 atoms, 9 k-points, bands at 5 k-points): 14 min on 32 vCPUs (AMD EPYC).", "Together these used 8.5 vCPU-hours."]}}